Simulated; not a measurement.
{"formula": "Au2AgIn", "space_group": "I4/mmm", "property": "band gap", "method": {"name": "HSE06, without phonons or spin–orbit coupling", "program": "dft", "known_error": "In our tests HSE06 closed several narrow gaps, of up to 0.3 eV, and an optical one of 0.75 eV. A zero can also be false where the real crystal has a lower symmetry."}, "structure": {"cell": {"a": 4.417, "c": 7.552}, "sites": [["Au", "4d", 0, 0.5, 0.25], ["Ag", "2a", 0, 0, 0], ["In", "2b", 0, 0, 0.5]], "relaxed_in": "r²SCAN", "starting_structure": "a calculated one from the Alexandria database"}, "values": {"band_gap_eV": 0.0, "band_gap_with_spin_orbit_eV": null}, "ground_state": {"method": "r²SCAN", "program": "dft", "energy_above_hull_meV_per_atom": 33, "band_gap_eV": 0.0, "band_gap_with_spin_orbit_eV": 0.0, "magnetic_order": "none"}, "notes_on_the_results": {"notes": ["HSE06 with spin–orbit coupling wasn't run, since so plain a metal would have no gap with it either.", "The remaining notes are on the crystal's structure and ground state.", "Another structure of this formula, one from Alexandria in space group Pmmn, lies 9 meV per atom below the crystal."]}, "run_times": {"this_property": ["HSE06 single point with band energies (4 atoms, 6×6×6 k-mesh, bands at 7 k-points): 13 s on 16 vCPUs (AMD EPYC)."]}}